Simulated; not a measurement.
{"formula": "C12H8I4N2O2Ru", "space_group": "P-1", "property": "relaxed structure and formation energy", "method": {"name": "r²SCAN+rVV10", "program": "dft", "known_error": "On molecular and organic crystals with hydrogen in our tests, none with a Hubbard U, it put 14 formation energies 0.1 eV per atom below their measured enthalpies, and made volumes 5% too small, on average. Its competing phases and elements may have used any of our builds. Put on one zero, their energies agreed within 0.13 meV per atom in nine of ten, but about one magnetic run in fifty ended in another state."}, "notes": ["The values with spin–orbit coupling rest on a further run, with no atom moved. All the others leave it out.", "The hull is built from a list of measured and predicted phases of these elements, in the same method. Most of those were relaxed by a learned potential and then loosely by DFT, which in a few left the potential's cell as it was.", "In our tests the cohesive energies of 22 transition metals missed by 0.4 eV per atom on average, and a compound carries its elements' errors in proportion.", "The formation energy leaves out zero-point energy, which matters with so much hydrogen.", "The cohesive energy is relative to free atoms, and not to free molecules.", "An organic compound can lie far above the hull and still keep, since its bonds change only over high barriers.", "The groups are judged by their atoms' distances, and leave out bonds to metals.", "A label such as N1 counts that element's sites, in the structure's order.", "The formation energy is relative to N₂ molecules, H₂ molecules, hcp Ru, graphite, O₂ molecules and solid I₂.", "Our list of phases has no other structure of this formula, so none was compared.", "With spin–orbit coupling a gap in r²SCAN+rVV10 is usually too narrow, so it needn't be nearer the real one than the gap without."], "caution": "Some of these results are doubtful; see the notes after them.", "structure": {"cell": {"a": 9.256, "b": 10.317, "c": 10.435, "alpha": 112.42, "beta": 93.79, "gamma": 90.33}, "sites": [["N", "2i", 0.1205, 0.3424, 0.1342], ["N", "2i", 0.3156, 0.2198, 0.9574], ["H", "2i", 0.0655, 0.4287, 0.3373], ["H", "2i", 0.0697, 0.2416, 0.7144], ["H", "2i", 0.0954, 0.6974, 0.1522], ["H", "2i", 0.1877, 0.5254, 0.723], ["H", "2i", 0.2697, 0.5921, 0.9742], ["H", "2i", 0.266, 0.1352, 0.5637], ["H", "2i", 0.4796, 0.8596, 0.0757], ["H", "2i", 0.4981, 0.0808, 0.6719], ["Ru", "2i", 0.3312, 0.2808, 0.1767], ["C", "2i", 0.0262, 0.402, 0.2302], ["C", "2i", 0.062, 0.6688, 0.0431], ["C", "2i", 0.0784, 0.3086, -0.002], ["C", "2i", 0.1148, 0.5724, 0.8042], ["C", "2i", 0.1598, 0.6098, 0.9433], ["C", "2i", 0.1705, 0.2187, 0.7589], ["C", "2i", 0.1894, 0.2475, 0.9007], ["C", "2i", 0.281, 0.1587, 0.6742], ["C", "2i", 0.3248, 0.3439, 0.3694], ["C", "2i", 0.4084, 0.1282, 0.733], ["C", "2i", 0.4216, 0.1612, 0.875], ["C", "2i", 0.4824, 0.7825, 0.8084], ["O", "2i", 0.3177, 0.3836, 0.4872], ["O", "2i", 0.3675, 0.8218, 0.8035], ["I", "2i", 0.0227, 0.8623, 0.6294], ["I", "2i", 0.2126, 0.0253, 0.1387], ["I", "2i", 0.233, 0.7396, 0.4397], ["I", "2i", 0.447, 0.5307, 0.1982]], "relaxed_in": "r²SCAN+rVV10", "before_relaxation": {"source": "a measured one from the Crystallography Open Database", "space_group": "P-1", "cell": {"a": 9.096, "b": 10.371, "c": 10.572, "alpha": 112.39, "beta": 93.49, "gamma": 90.7}, "sites": [["N", "2i", 0.1173, 0.3433, 0.1352], ["N", "2i", 0.3194, 0.2202, 0.962], ["H", "2i", 0.0509, 0.4298, 0.322], ["H", "2i", 0.0848, 0.2356, 0.7247], ["H", "2i", 0.093, 0.6936, 0.136], ["H", "2i", 0.1874, 0.5265, 0.7387], ["H", "2i", 0.2631, 0.5939, 0.9704], ["H", "2i", 0.2771, 0.1376, 0.5868], ["H", "2i", 0.482, 0.8525, 0.0777], ["H", "2i", 0.4957, 0.0917, 0.6862], ["Ru", "2i", 0.3316, 0.2839, 0.1778], ["C", "2i", 0.0208, 0.4036, 0.2276], ["C", "2i", 0.0651, 0.6687, 0.0414], ["C", "2i", 0.0767, 0.3076, 0.0006], ["C", "2i", 0.1215, 0.5702, 0.8075], ["C", "2i", 0.1653, 0.6084, 0.9434], ["C", "2i", 0.1743, 0.2164, 0.7642], ["C", "2i", 0.1907, 0.2465, 0.9048], ["C", "2i", 0.2879, 0.1586, 0.6826], ["C", "2i", 0.3258, 0.3505, 0.3716], ["C", "2i", 0.4163, 0.1319, 0.7408], ["C", "2i", 0.4284, 0.165, 0.8817], ["C", "2i", 0.4752, 0.7778, 0.8037], ["O", "2i", 0.322, 0.391, 0.4859], ["O", "2i", 0.3627, 0.8166, 0.7963], ["I", "2i", 0.0224, 0.8582, 0.6212], ["I", "2i", 0.2138, 0.0338, 0.1446], ["I", "2i", 0.2311, 0.7414, 0.4361], ["I", "2i", 0.4451, 0.5256, 0.1958]]}}, "values": {"formation_energy_eV_per_atom": -0.18, "energy_above_hull_meV_per_atom": 183, "cohesive_energy_eV_per_atom": 4.97, "band_gap_eV": 1.83, "gap_is_direct": true, "least_direct_gap_eV": 1.83, "density_g_per_cm3": 2.97, "volume_Å3_per_atom": 15.84, "magnetic_order": "none", "formation_energy_with_spin_orbit_eV_per_atom": -0.179, "band_gap_with_spin_orbit_eV": 1.7, "least_direct_gap_with_spin_orbit_eV": 1.72, "covalent_groups_of_non_metals_per_formula_unit": {"C10H8N2": 1, "CO": 2, "I2": 1}, "dimensions_of_bonding": 0, "is_polar": false, "nearest_neighbours_Å": {"H–C": 1.08, "C–O": 1.14, "N–C": 1.34, "Ru–C": 1.87, "Ru–I": 2.71, "I–I": 2.82}, "neighbours": {"N1 and N2": "2 C at 1.34 to 1.36 Å (119° apart) and 1 Ru at 2.12 to 2.13 Å", "H1, H2, H3, H4, H5, H6, H7 and H8": "1 C at 1.08 Å", "Ru": "2 C at 1.87 Å (90° apart), 2 N at 2.12 and 2.13 Å and 2 I at 2.71 and 2.72 Å [RuC₂N₂I₂ octahedron, angles 77 to 97°]", "C1 and C11": "1 H at 1.08 Å, 1 N at 1.34 Å and 1 C at 1.38 Å (N–C–C 123°)", "C2, C4, C5, C6, C8 and C10": "1 H at 1.08 Å and 2 C at 1.38 to 1.39 Å (C–C–C 119 to 120°)", "C3 and C7": "1 N at 1.35 to 1.36 Å and 2 C at 1.39 to 1.46 Å", "C9 and C12": "1 O at 1.14 to 1.15 Å and 1 Ru at 1.87 Å (O–C–Ru 178°)", "O1 and O2": "1 C at 1.14 to 1.15 Å", "I1": "2 I at 2.82 and 3.24 Å (173° apart)", "I2": "1 Ru at 2.72 Å and 1 I at 3.24 Å (Ru–I–I 97°)", "I3": "1 I at 2.82 Å", "I4": "1 Ru at 2.71 Å"}, "shortest_distances_of_other_pairs_Å": {"Ru–O": 3.01}, "lowest_mixture_of_other_formulas": [{"formula": "NH4I", "space_group": "P4/nmm", "share_of_atoms": 0.414, "formation_energy_eV_per_atom": -0.499, "structure_is_from": "the Materials Project"}, {"formula": "C", "share_of_atoms": 0.379}, {"formula": "CO2", "space_group": "Pa-3", "share_of_atoms": 0.103, "formation_energy_eV_per_atom": -1.384, "structure_is_from": "the Materials Project"}, {"formula": "RuI3", "space_group": "R-3", "share_of_atoms": 0.092, "formation_energy_eV_per_atom": -0.144, "structure_is_from": "Alexandria"}, {"formula": "Ru", "share_of_atoms": 0.011}], "energy_above_that_mixture_meV_per_atom": 183}, "measured": ["Measured at 100 K: a = 9.096 Å, b = 10.371 Å, c = 10.572 Å, α = 112.39°, β = 93.49° and γ = 90.70° (Ding et al., CrystEngComm, 2016; COD 7224180). The relaxed volume is 0.1% smaller. In the measured cell, the relaxed fractional coordinates put every atom but H within 0.11 Å of its measured place, and every H within 0.26 Å. A measured place of H is often rough, above all where it was found with X-rays, which hardly see H and put it too near the atom that it is bonded to."], "notes_on_the_results": {"notes": ["DFT reaches this structure both by itself and after a learned potential has taken the relaxation's first steps. No distortion of lower symmetry was looked for, except any that an order of spins or orbitals brings, so the crystal may be unstable against one.", "The strongest bonds, judged by their lengths, form separate RuC₁₂O₂N₂H₈I₄ groups, and the shortest contact between those is H–O at 2.70 Å. Between atoms other than H it is C–O at 3.32 Å.", "No moments survive from a start with parallel spins.", "The band gap is direct, at the zone-boundary point k = (0, 0.5, 0). The valence bands are as high at Γ, to within 0.01 eV. Here k is in the reciprocal axes of the conventional cell.", "Its band edges weren't searched for again with spin–orbit coupling, so its gap with that may be too wide.", "In our tests on crystals of molecules, so narrow a gap in r²SCAN+rVV10 was typically 25 to 40% narrower than HSE06's."]}, "run_times": {"relaxation_and_ground_state": ["The learned potential PET-MAD, first guess at the structure, which DFT may not use (58 atoms): 31 s on 4 vCPUs (AMD EPYC).", "r²SCAN+rVV10 single point, 3 runs (58 atoms): from 13 s (8 k-points) to 27 s (12 k-points, spin-polarised) on 16 vCPUs (Intel Xeon), summing to 65 s.", "r²SCAN+rVV10 relaxation, 4 runs (58 atoms): from 11 s (12 k-points, 2 steps) to 2.1 min (12 k-points, 15 steps) on 16 vCPUs (Intel Xeon), summing to 3.4 min.", "r²SCAN+rVV10 single point with band energies, 2 runs (58 atoms, 12 k-points): 57 s (bands at 75 k-points) and 86 s (bands at 77 k-points) on 16 vCPUs (Intel Xeon).", "r²SCAN+rVV10+SOC single point with band energies (58 atoms, 8 k-points, bands at 13 k-points): 70 s on 16 vCPUs (Intel Xeon).", "Together these used 2.2 vCPU-hours."]}}